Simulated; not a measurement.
{"formula": "Co2Al2Ge", "space_group": "P-3m1", "property": "Bader charges", "method": {"name": "r²SCAN, with Bader's analysis of the density", "program": "our DFT code", "known_error": "In our tests on over 100 crystals, our DFT code's and VASP's mean charges of an element differed by 0.01 e in the median, and by about 0.3 e at most, in perchlorates, where our DFT code's match a calculation with all the electrons."}, "notes": ["A Bader charge is not an oxidation state: in a salt it's usually smaller, and in an alloy it also counts how the atoms share the space.", "Our own script averages the atoms' charges, and gives any maximum of the density on a bond between two like atoms of a non-metal or metalloid to those atoms.", "Electrons between the atoms, as in an electride, count as an atom's unless the density has a maximum there.", "The remaining notes are on the crystal's structure and ground state.", "r²SCAN puts the magnetic metals Cr, Fe and Co too low in energy beside many of their compounds, so one that has been made can seem unstable, most of all where that element is among its competing phases."], "values": {"mean_charges_e": {"Co": -1.74, "Al": 1.82, "Ge": -0.17}, "mean_basin_volumes_Å3": {"Co": 18.4, "Al": 7.0, "Ge": 15.3}}, "structure": {"cell": {"a": 3.944, "c": 4.907}, "sites": [["Co", "2d", "1/3", "2/3", 0.1412], ["Al", "2d", "1/3", "2/3", 0.6409], ["Ge", "1a", 0, 0, 0]], "relaxed_in": "r²SCAN", "starting_structure": "a calculated one from the Alexandria database"}, "ground_state": {"method": "r²SCAN", "program": "our DFT code", "energy_above_hull_meV_per_atom": 122, "magnetic_order": "none"}, "run_times": {"this_property": ["Our DFT code, r²SCAN single point with Bader charges (5 atoms, 1,690 k-points): 17 s on 4 vCPUs (AMD EPYC)."]}}